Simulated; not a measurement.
{"formula": "V3Cr2Ru", "space_group": "P4/mmm", "property": "relaxed structure and formation energy", "method": {"name": "r²SCAN", "program": "dft", "known_error": "On magnetic metals in our tests, it missed measured formation enthalpies by 0.08 eV per atom and volumes by 2% on average. Its competing phases and elements may have used one too. Put on one zero, their energies agreed within 0.13 meV per atom in nine of ten, but about one magnetic run in fifty ended in another state."}, "notes": ["A learned potential took the relaxation's first steps, and DFT finished it. No distortion of lower symmetry was looked for, except any that an order of spins or orbitals brings, so the crystal may be unstable against one.", "The hull is built from a list of measured and predicted phases of these elements, in the same method. Most of those were relaxed by a learned potential and then loosely by DFT, which in a few left the potential's cell as it was.", "In our tests the cohesive energies of 22 transition metals missed by 0.4 eV per atom on average, and a compound carries its elements' errors in proportion.", "The states at the Fermi level are averaged over about 0.1 eV.", "A label such as V1 counts that element's sites, in the structure's order.", "The formation energy is relative to bcc V, antiferromagnetic bcc Cr and hcp Ru.", "Our list of phases has no other structure of this formula, so none was compared.", "r²SCAN puts the magnetic metals Cr, Fe and Co too low in energy beside many of their compounds, so one that has been made can seem unstable, most of all where that element is among its competing phases. In our tests, the formation energies of CoSb, Co₂P, Zr₂Co, HfCo₂, FeGe, FeSi and Cr₃Si lay about 0.1 to 0.2 eV per atom above measured ones, but those of Pt's alloys with Cr or Fe (CrPt₃, FePt, FePt₃ and Fe₃Pt) lay about as far below.", "r²SCAN can give a metal moments that are too large, or that the real one lacks, and can choose the wrong order."], "values": {"formation_energy_eV_per_atom": -0.187, "energy_above_hull_meV_per_atom": 41, "cohesive_energy_eV_per_atom": 4.73, "band_gap_eV": 0.0, "states_at_fermi_level_per_eV_per_atom": 0.44, "unenhanced_sommerfeld_coefficient_mJ_per_K2_per_mol_of_atoms": 1.04, "density_g_per_cm3": 7.71, "volume_Å3_per_atom": 12.84, "magnetic_order": "ferrimagnetic", "kind_of_order_is_decided_in_this_method": true, "net_moment_μB_per_formula_unit": 0.58, "dimensions_of_bonding": 3, "is_polar": false, "nearest_neighbours_Å": {"V–Cr": 2.53, "V–Ru": 2.59}, "neighbours": {"V1": "8 Cr at 2.55 Å and 6 V (2 at 2.90 and 4 at 2.95 Å)", "V2": "4 Cr at 2.53 Å, 4 Ru at 2.59 Å and 6 V (1 at 2.90, 4 at 2.95 and 1 at 3.07 Å)", "Cr": "8 V (4 at 2.53 and 4 at 2.55 Å), 5 Cr (1 at 2.94 and 4 at 2.95 Å) and 1 Ru at 2.97 Å", "Ru": "8 V at 2.59 Å, 4 Ru at 2.95 Å and 2 Cr at 2.97 Å"}, "lowest_mixture_of_other_formulas": [{"formula": "V3Ru", "space_group": "Immm", "share_of_atoms": 0.667, "formation_energy_eV_per_atom": -0.341, "structure_is_by_analogy": true}, {"formula": "Cr", "share_of_atoms": 0.333}], "energy_above_that_mixture_meV_per_atom": 41}, "structure": {"cell": {"a": 2.947, "c": 8.87}, "sites": [["V", "1a", 0, 0, 0], ["V", "2g", 0, 0, 0.3269], ["Cr", "2h", 0.5, 0.5, 0.1657], ["Ru", "1d", 0.5, 0.5, 0.5]], "relaxed_in": "r²SCAN", "before_relaxation": {"source": "a calculated one from the Open Quantum Materials Database", "space_group": "P4/mmm", "cell": {"a": 2.922, "c": 8.831}, "sites": [["V", "1a", 0, 0, 0], ["V", "2g", 0, 0, 0.3233], ["Cr", "2h", 0.5, 0.5, 0.1647], ["Ru", "1d", 0.5, 0.5, 0.5]]}}, "notes_on_the_results": {"notes": ["The relaxed crystal is itself among the listed phases, one from OQMD."]}, "run_times": {"relaxation_and_ground_state": ["The learned potential PET-OMat, first guess at the structure, which DFT may not use (6 atoms): 12 s on 4 vCPUs (Intel Xeon).", "r²SCAN single point, 21 runs (spin-polarised): from 19 s (6 atoms, 128 k-points) to 3.3 min (6 atoms, 588 k-points, light settings) on 4 vCPUs (AMD EPYC), summing to 21 min.", "r²SCAN single point, 6 runs (12 atoms, spin-polarised, light settings): from 29 s (300 k-points) to 65 s (400 k-points) on 16 vCPUs (AMD EPYC), summing to 4.4 min.", "r²SCAN relaxation, 4 runs (spin-polarised): from 12 s (6 atoms, 486 k-points, 7 steps) to 28 s (12 atoms, 576 k-points, 4 steps) on 16 vCPUs (AMD EPYC), summing to 80 s.", "r²SCAN single point, 10 runs: from 8 s (6 atoms, 588 k-points, light settings) to 30 s (12 atoms, 400 k-points, spin-polarised, light settings) on 4 vCPUs (AMD EPYC), summing to 2.8 min.", "r²SCAN single point, 7 runs (12 atoms, spin-polarised): from 10 s (294 k-points, light settings) to 31 s (576 k-points) on 16 vCPUs (AMD EPYC), summing to 1.9 min.", "r²SCAN single point with band energies (6 atoms, 1,152 k-points, bands at 256 k-points, spin-polarised): 12 s on 16 vCPUs (AMD EPYC).", "Together these used 3.7 vCPU-hours."]}}